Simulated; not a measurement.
{"formula": "BiHgF5", "space_group": "C2/c", "property": "band gap", "method": {"name": "HSE06, without phonons or spin–orbit coupling, but for the values that name the coupling", "program": "dft", "known_error": "In our tests on 56 compounds of Tl, Pb or Bi, HSE06 without spin–orbit coupling missed the measured gap by 0.5 eV on average, and was usually too wide."}, "notes": ["The change that spin–orbit coupling makes to the gap is from HSE06 made self-consistent with it.", "In our tests on 16 gaps under 4 eV, HSE06 with the coupling was 0.2 eV narrower than measured on average, and it can be 1 eV narrower in an ionic crystal.", "Coordinates of k are in the reciprocal axes of the conventional cell."], "caution": "The crystal's structure or ground state is in some doubt; see the notes after the results.", "values": {"band_gap_eV": 4.57, "gap_type": "direct", "valence_top_at": "zone-boundary point k = (0.5, 0.5, 0)", "conduction_bottom_at": "zone-boundary point k = (0.5, 0.5, 0)", "least_direct_gap_eV": 4.57, "band_gap_with_spin_orbit_eV": 4.41, "least_direct_gap_with_spin_orbit_eV": 4.41}, "structure": {"cell": {"a": 7.303, "b": 6.898, "c": 8.235, "beta": 95.33}, "sites": [["Bi", "4e", 0, 0.4612, 0.25], ["Hg", "4a", 0, 0, 0], ["F", "4e", 0, 0.1416, 0.25], ["F", "8f", 0.091, 0.3435, 1.0109], ["F", "8f", 0.2161, 0.1489, 0.6648]], "relaxed_in": "r²SCAN", "starting_structure": "a calculated one from the Alexandria database"}, "ground_state": {"method": "r²SCAN", "program": "dft", "energy_above_hull_meV_per_atom": 75, "band_gap_eV": 3.48, "band_gap_with_spin_orbit_eV": 3.33, "magnetic_order": "none"}, "notes_on_the_results": {"notes": ["The valence bands are as high at a point near k = (0.65, 0.08, 0.06), to within 0.01 eV.", "The remaining notes are on the crystal's structure and ground state.", "The crystal's relaxation moved far from the starting structure."]}, "run_times": {"this_property": ["HSE06 single point with band energies, 2 runs (14 atoms): 16 s (16 k-points, bands at 2 k-points) and 25 s (30 k-points, bands at 5 k-points) on 16 vCPUs (Intel Xeon).", "HSE06+SOC single point with band energies (14 atoms, 16 k-points, bands at 2 k-points): 89 s on 16 vCPUs (Intel Xeon).", "Together these used 35 vCPU-minutes."]}}